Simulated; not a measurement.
{"formula": "Ba6Ru3O12Cl2", "space_group": "P-3m1", "property": "a calculation that gave no result", "of": {"calculation": "an absorption spectrum", "settings": {"gap": "HSE06", "wavelength": 589, "thickness": 500}}, "method": {"name": "an absorption spectrum, for the crystal as relaxed in r²SCAN", "program": "dft"}, "notes": ["The remaining notes are on the crystal's structure and ground state.", "r²SCAN can choose the wrong magnetic order, or give one to a crystal that really has none."], "caution": "The crystal's structure or ground state is in some doubt; see the notes after the results.", "structure": {"cell": {"a": 5.855, "c": 14.92}, "sites": [["Ba", "2d", "1/3", "2/3", 0.0781], ["Ba", "2d", "1/3", "2/3", 0.3612], ["Ba", "2d", "1/3", "2/3", 0.7874], ["Ru", "1a", 0, 0, 0], ["Ru", "2c", 0, 0, 0.1751], ["O", "6i", 0.1551, 0.8449, 0.9191], ["O", "6i", 0.1599, 0.8401, 0.238], ["Cl", "2d", "1/3", "2/3", 0.577]], "relaxed_in": "r²SCAN", "starting_structure": "a measured one from the Crystallography Open Database"}, "ground_state": {"method": "r²SCAN", "program": "dft", "energy_above_hull_meV_per_atom": 11, "magnetic_order": "antiferromagnetic"}, "notes_on_the_results": {"notes": ["It was stopped before it finished.", "The remaining notes are on the crystal's structure and ground state.", "In its magnetic order, a distortion shifts atoms by up to 0.04 Å, which is averaged out in the structure that is given.", "Without a U, the gap in r²SCAN of a compound with moments on an open d shell can be several times too narrow.", "The ground state leaves out spin–orbit coupling, which is strong on Ru, and can change or remove the moments, and with them the order and any gap."]}, "run_times": {"this_calculation": ["r²SCAN single point with independent-particle optics, unfinished (46 atoms, 96 k-points, 261 empty bands, spin-polarised): 5.0 h on 16 vCPUs (AMD EPYC)."]}}